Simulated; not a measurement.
{"formula": "HfVCAs", "space_group": "P-3m1", "property": "orbital make-up of the electronic states", "method": {"name": "r²SCAN, with Löwdin's projections of the states", "program": "our DFT code", "known_error": "In our tests on 61 crystals, our DFT code and VASP agreed within 0.05 eV on a centre and 1 point on a share nine times in ten, but another choice of orbitals often changes a share by 10 to 60% of itself, and typically moves a centre by 0.1 eV, or by 0.3 for an early metal's d and 0.7 for a metal's p."}, "notes": ["Our DFT code projects the states on free atoms' orbitals, made orthogonal by Löwdin's method, and our own script averages over energy, so counts and shares are approximate.", "A shell's centre is the mean energy of the middle 80% of its filled states, over all its element's atoms, and its marks are the means around their 10% and 90% points. Its count includes its share of the bonds, so a formally empty shell has one too.", "Energies are from the Fermi level, and states are counted down to −17 eV. A shell may have gaps between its marks, so its centre is a mean and needn't be a level. Weight in a distant band can pull a mark far out, and the centre too.", "Densities of states are of both spins, and are converged to about 5%, except beside narrow peaks and in dips. Those at the Fermi level are averaged over about 0.1 eV, so beside a steep edge they take in its tail.", "The rest of the states lies in shells that aren't named, such as most elements' outer s, or in no orbital, as between the atoms. Most metals' empty p shells aren't projected on, so their neighbours' counts and shares take in part of that weight.", "These states are calculated without spin–orbit coupling, which would split Hf 5d."], "values": {"filled_shells": {"Hf 5d": {"electrons_per_atom": 3.0, "centre_eV": null, "lower_mark_eV": null, "upper_mark_eV": -0.9}, "V 3d": {"electrons_per_atom": 3.9, "centre_eV": -2.74, "lower_mark_eV": -6.7, "upper_mark_eV": -0.7}, "C 2p": {"electrons_per_atom": 3.3, "centre_eV": -4.06, "lower_mark_eV": -5.9, "upper_mark_eV": -2.7}, "As 4s": {"electrons_per_atom": 1.6, "centre_eV": -11.72, "lower_mark_eV": -13.2, "upper_mark_eV": -8.3}, "As 4p": {"electrons_per_atom": 3.6, "centre_eV": -3.83, "lower_mark_eV": -6.3, "upper_mark_eV": -1.3}}, "states_at_the_fermi_level_per_eV_per_atom": 0.25, "mean_states_per_eV_per_atom_in_ranges_from_the_fermi_level": {"−1.5 to 0 eV": 0.4, "−0.3 to 0 eV": 0.14, "0 to 0.3 eV": 0.43, "0 to 1.5 eV": 0.76}, "shares_at_the_fermi_level_percent": {"V 3d": 52, "Hf 5d": 32, "As 4p": 9, "C 2p": 4, "As 4s": 1, "the rest": 2}, "states_at_the_fermi_level_per_eV_per_atom_of_its_element": {"Hf 5d": 0.31, "V 3d": 0.51, "C 2p": 0.044, "As 4s": 0.009, "As 4p": 0.089}}, "structure": {"cell": {"a": 3.267, "c": 11.855}, "sites": [["Hf", "2d", "1/3", "2/3", 0.1065], ["V", "2d", "1/3", "2/3", 0.4164], ["C", "1a", 0, 0, 0], ["C", "1b", 0, 0, 0.5], ["As", "2d", "1/3", "2/3", 0.726]], "relaxed_in": "r²SCAN", "starting_structure": "a calculated one from the Open Quantum Materials Database"}, "ground_state": {"method": "r²SCAN", "program": "our DFT code", "energy_above_hull_meV_per_atom": 53, "magnetic_order": "none"}, "notes_on_the_results": {"notes": ["Part of Hf 5d lies far down, among the s bands, which pull its lower mark down to −10.2 eV, and can pull its centre too, which comes out at −3.87 eV, so neither is given as a value.", "Within 1.5 eV of the Fermi level the density of states, per eV and atom and averaged over about 0.1 eV, is highest (1.40) at +1.30 eV. Within 1.5 eV of the Fermi level it is lowest (0.12) at −0.20 eV."]}, "run_times": {"this_property": ["Our DFT code, r²SCAN single point with density of states (8 atoms, 507 k-points, 3,174-point k-mesh for the density of states): 20 s on 16 vCPUs (AMD EPYC)."]}}